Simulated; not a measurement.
{"formula": "ScTaRh2Sb2", "space_group": "Pmn2_1", "property": "band gap", "method": {"name": "HSE06, without phonons or spin–orbit coupling, but for the values that name the coupling", "program": "dft", "known_error": "In our tests on 13 compounds of Ru, Rh or Os without moments, to which it gave under 2.3 eV, HSE06's gap was always wider than the measured one, by 0.35 eV on average."}, "notes": ["HSE06's band edges were sought on its k-mesh, at points where the ground state's bands lie at or near their edges, and where its own levels pointed to a narrower gap. So a place that symmetry doesn't fix is usually taken from those bands, and is only rough.", "The change that spin–orbit coupling makes to the gap is from HSE06 made self-consistent with it.", "Coordinates of k are in the reciprocal axes of the conventional cell."], "structure": {"cell": {"a": 4.393, "b": 8.793, "c": 6.215}, "sites": [["Sc", "2a", 0, 0.1232, 0], ["Ta", "2a", 0, 0.6239, 0.0131], ["Rh", "2a", 0, 0.3869, 0.2717], ["Rh", "2a", 0, 0.8606, 0.2429], ["Sb", "2a", 0, 0.1222, 0.4973], ["Sb", "2a", 0, 0.6296, 0.5186]], "relaxed_in": "r²SCAN", "starting_structure": "a calculated one from the Open Quantum Materials Database"}, "values": {"band_gap_eV": 1.2, "gap_type": "indirect", "valence_top_at": "Γ", "conduction_bottom_at": "near k = (0.46, 0, 0)", "least_direct_gap_eV": 1.36, "least_direct_gap_at": "Γ", "band_gap_with_spin_orbit_eV": 1.08, "least_direct_gap_with_spin_orbit_eV": 1.34}, "ground_state": {"method": "r²SCAN", "program": "dft", "energy_above_hull_meV_per_atom": 0, "band_gap_eV": 0.86, "band_gap_with_spin_orbit_eV": 0.75, "magnetic_order": "none"}, "run_times": {"this_property": ["HSE06 single point with band energies, 2 runs (12 atoms): 11 s (16 k-points, bands at 2 k-points) and 34 s (90 k-points, bands at 5 k-points) on 16 vCPUs (AMD EPYC).", "HSE06+SOC single point with band energies (12 atoms, 16 k-points, bands at 2 k-points): 2.1 min on 16 vCPUs (Intel Xeon).", "Together these used 45 vCPU-minutes."]}}